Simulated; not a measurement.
{"formula": "K2NaSb", "space_group": "P6_3/mmc", "property": "effective masses", "method": {"name": "r²SCAN+rVV10 without spin–orbit coupling or phonons, as the bare bands' conductivity masses, averaged over each edge's carriers at 300 K", "program": "The DFT code and BoltzTraP2 26.3.1", "known_error": "In our tests against HSE06 with spin–orbit coupling, r²SCAN's mean masses were 8% off for the electrons of 12 semiconductors and 13% off for the holes of nine, which were mostly too light."}, "notes": ["A carrier's mass is the harmonic mean over directions.", "The distance to the next band is the least at one k-point, among the states within 0.1 eV of the edge.", "Spin–orbit coupling on its heavy atoms can change the masses markedly.", "Spin–orbit coupling splits a degenerate valence top, and can make the holes' density-of-states mass lighter.", "The remaining notes are on the crystal's structure and ground state.", "Without spin–orbit coupling, a narrow gap in r²SCAN+rVV10 of a compound of Sb, Te, Hg or Tl can be too wide as well as too narrow.", "With spin–orbit coupling a gap in r²SCAN+rVV10 is usually too narrow, so it needn't be nearer the real one than the gap without."], "structure": {"cell": {"a": 5.585, "c": 10.905}, "sites": [["K", "4f", "1/3", "2/3", 0.5856], ["Na", "2b", 0, 0, 0.25], ["Sb", "2c", "1/3", "2/3", 0.25]], "relaxed_in": "r²SCAN+rVV10", "starting_structure": "a calculated one, made by putting other elements into a structure from the Materials Project or the Crystallography Open Database and relaxing it with the learned potential PET-OMat"}, "values": {"electron_mass_mₑ": 0.17, "electron_masses_by_direction_mₑ": {"in the ab plane": 0.17, "along c": 0.19}, "electron_density_of_states_mass_mₑ": 0.17, "effective_density_of_conduction_states_at_300_K_per_cm3": 1.7e+18, "conduction_bottom_at": "Γ", "distance_to_the_next_conduction_band_eV": 1.74, "hole_mass_mₑ": 1.9, "hole_masses_by_direction_mₑ": {"in the ab plane": 1.4, "along c": 5.2}, "hole_density_of_states_mass_mₑ": 3.2, "effective_density_of_valence_states_at_300_K_per_cm3": 1.5e+20, "valence_top_at": "Γ", "distance_to_the_next_valence_band_eV": 0.0}, "ground_state": {"method": "r²SCAN+rVV10", "program": "dft", "energy_above_hull_meV_per_atom": 0, "magnetic_order": "none"}, "notes_on_the_results": {"notes": ["Two bands meet at the valence top, to within 5 meV."]}, "run_times": {"this_property": ["r²SCAN+rVV10 single point with band energies (8 atoms, 108 k-points, bands at 30 k-points): 6 s on 4 vCPUs (AMD EPYC).", "r²SCAN+rVV10 single point with band energies, 5 runs (8 atoms, 108 k-points): from 7 s (bands at 117 k-points) to 12 s (bands at 320 k-points) on 16 vCPUs (AMD EPYC), summing to 43 s.", "BoltzTraP2, band interpolation and Boltzmann transport (8 atoms, 6 bands, 315 irreducible k-points): 15 s on 4 vCPUs (AMD EPYC).", "Together these used 13 vCPU-minutes."]}}